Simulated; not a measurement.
{"series": "CH3CH2OH* + F* → CH3CH2O* + HF* on Mo(110)", "what_changes": "the layer that covers the face", "about": "These values are gathered from the members' own records, and the series may have further members that aren't given here. A pair of members is compared in the methods that have both. The methods disagree on it if two put it in opposite orders, each by more than any stated margin, and it's otherwise too close to tell if one is within that margin. Signs are counted likewise. A percentage is null where the mean size is within the margin. Agreement between methods doesn't show that they're right.", "quantities": [{"quantity": "the top above the reactants, in eV", "methods_and_checks": ["Plane-wave PAW DFT. rev-vdW-DF2 made the structures and vibrations, from starts that learned potentials proposed, and r²SCAN+rVV10, optB88-vdW and RPBE are single points on those structures. optB88-vdW is close kin to rev-vdW-DF2, so their agreement shows little. RPBE has no dispersion, so it binds large fragments too weakly, to the slab and to each other. A star marks what is adsorbed. Energies are electronic, with no zero-point energy unless they say so. PET-MAD ran with D3 dispersion. A covered cell keeps its whole layer, and no barrier to getting through that is counted. Against 15 barriers of small molecules on Ru, Rh, Ir and NiAl, derived from measurements (three are those of functionals that match molecular beams, one of them RPBE), the mean absolute error was 0.41 eV (46% of the mean size) in rev-vdW-DF2, 0.50 (55%) in r²SCAN+rVV10, 0.35 (39%) in optB88-vdW and 0.16 (18%) in RPBE. On average rev-vdW-DF2 put the 7 from the gas 0.56 eV (77%) too low, the 5 splittings on the surface 0.29 eV (31%) too low and the 3 recombinations 0.28 eV (22%) too high. In rev-vdW-DF2, 29 differences between them of over 0.2 eV (0.87 on average) were 58% off, and 86% had the right sign. So rev-vdW-DF2 missed our pass mark (0.2 eV and 25%, with differences under 50% off and 85% right in sign). RPBE met it. Trends between faces are barely tested. No measured case had a halogen, a precursor or a large ligand, or was on Mo or a silicide. That check is of clean faces. Among spectators only two values were checked, water's binding among O on Ru and CO's barrier to burning among O on Rh (with 0.44 of a layer, against the measured 0.5), and the mean absolute error was 0.18 eV (20% of the mean size) in rev-vdW-DF2, 0.33 (37%) in r²SCAN+rVV10, 0.18 (21%) in optB88-vdW and 0.27 (30%) in RPBE. These are too few for a pass."], "members": [{"member": "none", "rev-vdW-DF2": 0.41, "r²SCAN+rVV10": 0.48, "optB88-vdW": 0.42, "RPBE": 0.43}, {"member": "F*, 12 in the cell, or 10.7 a nm²", "note": "Its own record lists doubts. ", "rev-vdW-DF2": 0.89, "r²SCAN+rVV10": 0.85, "optB88-vdW": 0.89, "RPBE": 0.95}], "agreement": {"margin": 0.05, "all methods but RPBE": {"on_each_member's_sign": {"agree": 2, "disagree": 0}, "on_each_pair's_order": {"agree": 1, "disagree": 0}}, "all methods": {"on_each_member's_sign": {"agree": 2, "disagree": 0}, "on_each_pair's_order": {"agree": 1, "disagree": 0}}, "r²SCAN+rVV10 against rev-vdW-DF2": {"on_each_member's_sign": {"agree": 2, "disagree": 0}, "on_each_pair's_order": {"agree": 1, "disagree": 0}, "mean_difference": 0.015, "mean_absolute_difference_as_percent_of_the_mean_size": 8.5, "mean_absolute_difference_in_changes_between_members_as_percent_of_their_mean_size": 22.9}, "optB88-vdW against rev-vdW-DF2": {"on_each_member's_sign": {"agree": 2, "disagree": 0}, "on_each_pair's_order": {"agree": 1, "disagree": 0}, "mean_difference": 0.005, "mean_absolute_difference_as_percent_of_the_mean_size": 0.8, "mean_absolute_difference_in_changes_between_members_as_percent_of_their_mean_size": 2.1}, "RPBE against rev-vdW-DF2": {"on_each_member's_sign": {"agree": 2, "disagree": 0}, "on_each_pair's_order": {"agree": 1, "disagree": 0}, "mean_difference": 0.04, "mean_absolute_difference_as_percent_of_the_mean_size": 6.2, "mean_absolute_difference_in_changes_between_members_as_percent_of_their_mean_size": 8.3}}}]}